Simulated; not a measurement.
{"formula": "La7Ir2Sn2", "space_group": "Imm2", "property": "relaxed structure and formation energy", "method": {"name": "r²SCAN", "program": "dft", "known_error": "On alloys and other crystals with few anions or none in our tests, it missed measured formation enthalpies by 0.05 eV per atom and volumes by 1.5% on average. Its competing phases and elements may have used any of our builds. Put on one zero, their energies agreed within 0.13 meV per atom in nine of ten, but about one magnetic run in fifty ended in another state."}, "notes": ["A learned potential took the relaxation's first steps, and DFT finished it. No distortion of lower symmetry was looked for, except any that an order of spins or orbitals brings, so the crystal may be unstable against one.", "The values with spin–orbit coupling rest on a further run, with no atom moved and the spins started along c. All the others leave it out.", "The hull is built from a list of measured and predicted phases of these elements, in the same method. Most of those were relaxed by a learned potential and then loosely by DFT, which in a few left the potential's cell as it was.", "In our tests the cohesive energies of 22 transition metals missed by 0.4 eV per atom on average, and a compound carries its elements' errors in proportion.", "The states at the Fermi level are averaged over about 0.1 eV.", "A label such as La1 counts that element's sites, in the structure's order.", "The formation energy is relative to double hcp La, fcc Ir and grey Sn.", "Our list of phases has no other structure of this formula, so none was compared.", "r²SCAN puts grey tin, the reference for Sn, about 0.1 eV per atom too far below white tin, the metal (against the real difference in Mehl et al., arXiv:2010.07168). So a metal's formation energy can be about 0.1 eV too high for each Sn atom, as our fit to measured intermetallics also finds, with a wide scatter. That changes its energy above the hull only where elemental Sn is a competing phase."], "caution": "Some of these results are doubtful; see the notes after them.", "values": {"formation_energy_eV_per_atom": -0.709, "energy_above_hull_meV_per_atom": 96, "cohesive_energy_eV_per_atom": 5.1, "band_gap_eV": 0.0, "states_at_fermi_level_per_eV_per_atom": 0.95, "unenhanced_sommerfeld_coefficient_mJ_per_K2_per_mol_of_atoms": 2.23, "density_g_per_cm3": 7.72, "volume_Å3_per_atom": 31.19, "magnetic_order": "ferromagnetic", "kind_of_order_is_decided_in_this_method": true, "net_moment_μB_per_formula_unit": 2.19, "formation_energy_with_spin_orbit_eV_per_atom": -0.701, "band_gap_with_spin_orbit_eV": 0.0, "states_at_fermi_level_with_spin_orbit_per_eV_per_atom": 0.94, "dimensions_of_bonding": 3, "is_polar": true, "nearest_neighbours_Å": {"La–Ir": 2.68, "La–Sn": 3.23}, "neighbours": {"La1": "3 Ir (2 at 3.20 and 1 at 3.29 Å), 2 Sn at 3.51 Å and 8 La (4 at 3.74 and 4 at 4.04 Å)", "La2": "3 Ir (1 at 3.04 and 2 at 3.30 Å), 5 La (1 at 3.06, 2 at 3.60 and 2 at 3.88 Å) and 2 Sn at 3.44 Å", "La3": "1 Ir at 2.68 Å, 3 Sn (2 at 3.23 and 1 at 3.27 Å) and 6 La (2 at 3.60, 2 at 3.74 and 2 at 3.93 Å)", "La4": "2 Ir at 2.97 Å (99° apart), 3 Sn (2 at 3.52 and 1 at 3.64 Å) and 7 La at 3.70 to 4.04 Å", "Ir1": "7 La (4 at 2.97, 2 at 3.04 and 1 at 3.29 Å)", "Ir2": "8 La (2 at 2.68, 2 at 3.20 and 4 at 3.30 Å, the nearest two 147° apart)", "Sn": "9 La at 3.23 to 3.64 Å"}, "lowest_mixture_of_other_formulas": [{"formula": "La5IrSn2", "space_group": "Pbam", "share_of_atoms": 0.727, "formation_energy_eV_per_atom": -0.85, "structure_is_from": "Alexandria"}, {"formula": "La2Ir", "space_group": "Pnma", "share_of_atoms": 0.273, "formation_energy_eV_per_atom": -0.685, "structure_is_from": "Alexandria"}], "energy_above_that_mixture_meV_per_atom": 96}, "structure": {"cell": {"a": 4.521, "b": 15.117, "c": 10.04}, "sites": [["La", "2a", 0, 0, 0], ["La", "4d", 0, 0.1013, 0.4101], ["La", "4d", 0, 0.33, 0.6504], ["La", "4d", 0, 0.3775, 0.2222], ["Ir", "2a", 0, 0, 0.6719], ["Ir", "2b", 0, 0.5, 0.7253], ["Sn", "4d", 0, 0.2286, 0.9377]], "relaxed_in": "r²SCAN", "before_relaxation": {"source": "a calculated one from the Alexandria database", "space_group": "Imm2", "cell": {"a": 4.466, "b": 15.182, "c": 10.073}, "sites": [["La", "2a", 0, 0, 0], ["La", "4d", 0, 0.1016, 0.4037], ["La", "4d", 0, 0.3267, 0.6471], ["La", "4d", 0, 0.3776, 0.2184], ["Ir", "2a", 0, 0, 0.6675], ["Ir", "2b", 0, 0.5, 0.7131], ["Sn", "4d", 0, 0.2282, 0.9328]]}}, "notes_on_the_results": {"notes": ["DFT often gives a metal weak moments that the real one lacks, so this one's may not be real."]}, "run_times": {"relaxation_and_ground_state": ["The learned potential PET-MAD, first guess at the structure, which DFT may not use (11 atoms): 19 s on 4 vCPUs (AMD EPYC).", "r²SCAN single point, 2 runs (11 atoms): 32 s (128 k-points, light settings) and 71 s (45 k-points, spin-polarised) on 4 vCPUs (Intel Xeon).", "r²SCAN single point, 6 runs: from 35 s (11 atoms, 288 k-points) to 3.7 min (22 atoms, 64 k-points, spin-polarised, light settings) on 16 vCPUs (Intel Xeon), summing to 11 min.", "r²SCAN relaxation, 2 runs (11 atoms, 135 k-points, 7 steps): 34 s and 2.0 min (spin-polarised) on 16 vCPUs (Intel Xeon).", "r²SCAN single point with band energies (11 atoms, 288 k-points, bands at 148 k-points, spin-polarised): 2.3 min on 16 vCPUs (Intel Xeon).", "r²SCAN single point with density of states (11 atoms, 81 k-points, 648-point k-mesh for the density of states, spin-polarised): 32 s on 16 vCPUs (AMD EPYC).", "r²SCAN+SOC single point with density of states (11 atoms, 81 k-points, 648-point k-mesh for the density of states): 9.8 min on 16 vCPUs (AMD EPYC).", "Together these used 7.1 vCPU-hours."]}}